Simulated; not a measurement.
{"formula": "Li2SrTa2O7", "space_group": "I4/mmm", "property": "effective masses", "method": {"name": "r²SCAN without spin–orbit coupling or phonons, as the bare bands' conductivity masses, averaged over each edge's carriers at 300 K", "program": "The DFT code and BoltzTraP2 26.3.1", "known_error": "In our tests against HSE06 with spin–orbit coupling, r²SCAN's mean masses were 8% off for the electrons of 12 semiconductors and 13% off for the holes of nine, which were mostly too light."}, "notes": ["A carrier's mass is the harmonic mean over directions.", "The distance to the next band is the least at one k-point, among the states within 0.1 eV of the edge.", "Values are capped at 50 mₑ. A heavier mass is only rough, and the interpolation's noise can make it far too light.", "Coordinates of k are in the reciprocal axes of the conventional cell.", "The remaining notes are on the crystal's structure and ground state.", "The gap in r²SCAN is typically 20 to 30% too narrow, by our tests."], "values": {"electron_mass_mₑ": 0.46, "electron_masses_by_direction_mₑ": {"in the ab plane": 0.31, "along c": "over 50"}, "electron_density_of_states_mass_mₑ": 1.2, "effective_density_of_conduction_states_at_300_K_per_cm3": 3.2e+19, "conduction_bottom_at": "Γ", "distance_to_the_next_conduction_band_eV": 0.1, "hole_mass_mₑ": 2.5, "hole_masses_by_direction_mₑ": {"in the ab plane": 2.2, "along c": 3.9}, "hole_density_of_states_mass_mₑ": 3.6, "effective_density_of_valence_states_at_300_K_per_cm3": 1.7e+20, "valence_top_at": "zone-boundary point k = (0.5, 0.5, 0)", "distance_to_the_next_valence_band_eV": 0.0}, "structure": {"cell": {"a": 3.948, "c": 18.17}, "sites": [["Li", "4d", 0, 0.5, 0.25], ["Sr", "2a", 0, 0, 0], ["Ta", "4e", 0, 0, 0.3846], ["O", "2b", 0, 0, 0.5], ["O", "4e", 0, 0, 0.2816], ["O", "8g", 0, 0.5, 0.1047]], "relaxed_in": "r²SCAN", "starting_structure": "a calculated one from the Materials Project"}, "ground_state": {"method": "r²SCAN", "program": "dft", "energy_above_hull_meV_per_atom": 0, "magnetic_order": "none"}, "notes_on_the_results": {"notes": ["Electrons, whose edge lies at Γ: 0.31 mₑ in the ab plane and 420 along c, with a harmonic mean of 0.46. Their density-of-states mass, with all bands and valleys, is 1.18 mₑ. At the edge's own wavevector, the next band lies 0.12 eV higher. Among the states within 0.1 eV of the edge, that vertical distance falls to about 0.10 eV."]}, "run_times": {"this_property": ["r²SCAN single point with band energies, 2 runs (12 atoms, 64 k-points): 6 s (bands at 1 k-point) and 11 s (bands at 60 k-points) on 4 vCPUs (AMD EPYC).", "r²SCAN single point with band energies, 5 runs (12 atoms, 64 k-points): from 6 s (bands at 136 k-points) to 12 s (bands at 320 k-points) on 16 vCPUs (AMD EPYC), summing to 44 s.", "BoltzTraP2, band interpolation and Boltzmann transport (12 atoms, 6 bands, 644 irreducible k-points): 31 s on 4 vCPUs (AMD EPYC).", "Together these used 15 vCPU-minutes."]}}